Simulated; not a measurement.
{"formula": "Rb2(SH)Br", "space_group": "P2_1/m", "property": "relaxed structure and formation energy", "method": {"name": "r²SCAN+rVV10", "program": "dft"}, "notes": ["A learned potential took the relaxation's first steps, and DFT finished it. No distortion of lower symmetry was looked for, except any that an order of spins or orbitals brings, so the crystal may be unstable against one.", "The hull is built from a list of measured and predicted phases of these elements, in the same method. Most of those were relaxed by a learned potential and then loosely by DFT, which in a few left the potential's cell as it was.", "The formation energy leaves out zero-point energy, which matters with so much hydrogen.", "A label such as Rb1 counts that element's sites, in the structure's order.", "Our list of phases has no other structure of this formula, so none was compared.", "The gap in r²SCAN+rVV10 is typically 20 to 30% too narrow, by our tests."], "structure": {"cell": {"a": 6.83, "b": 5.034, "c": 9.215, "beta": 98.22}, "sites": [["Rb", "2e", 0.2207, 0.25, 0.3755], ["Rb", "2e", 0.2644, 0.25, 0.8928], ["H", "2e", 0.6302, 0.25, 0.7465], ["S", "2e", 0.7655, 0.25, 0.868], ["Br", "2e", 0.7208, 0.25, 0.367]], "relaxed_in": "r²SCAN+rVV10", "before_relaxation": {"source": "a calculated one from the Alexandria database", "space_group": "P2_1/m", "cell": {"a": 7.014, "b": 5.082, "c": 9.61, "beta": 96.99}, "sites": [["Rb", "2e", 0.2238, 0.25, 0.3739], ["Rb", "2e", 0.26, 0.25, 0.8903], ["H", "2e", 0.6322, 0.25, 0.758], ["S", "2e", 0.7648, 0.25, 0.8722], ["Br", "2e", 0.7267, 0.25, 0.3699]]}}, "values": {"formation_energy_eV_per_atom": -1.337, "energy_above_hull_meV_per_atom": 14, "cohesive_energy_eV_per_atom": 3.05, "band_gap_eV": 3.86, "gap_is_direct": true, "least_direct_gap_eV": 3.86, "density_g_per_cm3": 3.01, "volume_Å3_per_atom": 31.35, "magnetic_order": "none", "dimensions_of_bonding": 3, "is_polar": false, "nearest_neighbours_Å": {"H–S": 1.35, "Rb–S": 3.37, "Rb–Br": 3.4}, "neighbours": {"Rb1": "2 S at 3.38 Å and 4 Br (1 at 3.40, 1 at 3.43 and 2 at 3.44 Å) [RbS₂Br₄ octahedron, angles 82 to 96°]", "Rb2": "4 S (2 at 3.37, 1 at 3.38 and 1 at 3.46 Å) and 2 Br at 3.49 Å [RbS₄Br₂ octahedron, angles 80 to 101°]", "H": "1 S at 1.35 Å, facing 2 Br at 3.53 Å (S–H···Br 127°, beyond van der Waals contact)", "S": "1 H at 1.35 Å and 6 Rb (2 at 3.37, 3 at 3.38 and 1 at 3.46 Å)", "Br": "6 Rb at 3.40 to 3.49 Å"}, "lowest_mixture_of_other_formulas": [{"formula": "RbSH", "space_group": "I4/m", "share_of_atoms": 0.6, "formation_energy_eV_per_atom": -0.928, "structure_is_by_analogy": true}, {"formula": "RbBr", "space_group": "Pm-3m", "share_of_atoms": 0.4, "formation_energy_eV_per_atom": -1.985, "structure_is_from": "the Materials Project"}], "energy_above_that_mixture_meV_per_atom": 14}, "notes_on_the_results": {"notes": ["The formation energy is relative to bcc Rb, H₂ molecules, orthorhombic S₈ and solid Br₂.", "The RbBr in the mixture lies 3 meV per atom below its usual form, which is in space group Fm-3m (COD 9009737).", "No moments survive from a start with parallel spins.", "The band gap is direct, at Γ."], "on_the_method": {"known_error": "On compounds with a large volume per atom in our tests, it missed measured formation enthalpies by 0.06 eV per atom and volumes by 1.7% on average. Its competing phases and elements may have used any of our builds. Put on one zero, their energies agreed within 0.13 meV per atom in nine of ten, but about one magnetic run in fifty ended in another state."}}, "run_times": {"relaxation_and_ground_state": ["The learned potential PET-MAD, first guess at the structure, which DFT may not use (10 atoms): 15 s on 4 vCPUs (AMD EPYC).", "r²SCAN+rVV10 single point, 2 runs (10 atoms): 11 s (36 k-points, spin-polarised) and 12 s (120 k-points) on 4 vCPUs (AMD EPYC).", "r²SCAN+rVV10 relaxation (10 atoms, 36 k-points, 6 steps): 11 s on 16 vCPUs (AMD EPYC).", "r²SCAN+rVV10 single point with band energies (10 atoms, 36 k-points, bands at 77 k-points): 6 s on 16 vCPUs (AMD EPYC).", "r²SCAN+rVV10 single point with band energies (10 atoms, 36 k-points, bands at 5 k-points): 7 s on 4 vCPUs (AMD EPYC).", "Together these used 7.5 vCPU-minutes."]}}